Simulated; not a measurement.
{"formula": "Fe3IrSi4", "space_group": "R3", "property": "relaxed structure and formation energy", "method": {"name": "r²SCAN", "program": "dft", "known_error": "On magnetic metals in our tests, it missed measured formation enthalpies by 0.08 eV per atom and volumes by 2% on average. Its competing phases and elements may have used any of our builds. Put on one zero, their energies agreed within 0.13 meV per atom in nine of ten, but about one magnetic run in fifty ended in another state."}, "notes": ["A learned potential took the relaxation's first steps, and DFT finished it. No distortion of lower symmetry was looked for, except any that an order of spins or orbitals brings, so the crystal may be unstable against one.", "The values with spin–orbit coupling rest on a further run, with no atom moved and the spins started along c. All the others leave it out.", "The hull is built from a list of measured and predicted phases of these elements, in the same method. Most of those were relaxed by a learned potential and then loosely by DFT, which in a few left the potential's cell as it was.", "In our tests the cohesive energies of 22 transition metals missed by 0.4 eV per atom on average, and a compound carries its elements' errors in proportion.", "The states at the Fermi level are averaged over about 0.1 eV.", "A label such as Si1 counts that element's sites, in the structure's order.", "The formation energy is relative to ferromagnetic bcc Fe, fcc Ir and diamond Si.", "Our list of phases has no other structure of this formula, so none was compared.", "The relaxed crystal is itself among the listed phases, one from the Materials Project.", "r²SCAN puts the magnetic metals Cr, Fe and Co too low in energy beside many of their compounds, so one that has been made can seem unstable, most of all where that element is among its competing phases. In our tests, the formation energies of CoSb, Co₂P, Zr₂Co, HfCo₂, FeGe, FeSi and Cr₃Si lay about 0.1 to 0.2 eV per atom above measured ones, but those of Pt's alloys with Cr or Fe (CrPt₃, FePt, FePt₃ and Fe₃Pt) lay about as far below.", "r²SCAN can give a metal moments that are too large, or that the real one lacks, and can choose the wrong order."], "caution": "Some of these results are doubtful; see the notes after them.", "structure": {"cell": {"a": 6.402, "c": 7.904}, "sites": [["Fe", "9b", 0.0174, 0.254, 0], ["Ir", "3a", 0, 0, 0.5156], ["Si", "3a", 0, 0, 0.2143], ["Si", "9b", 0.1056, 0.7024, 0.4375]], "relaxed_in": "r²SCAN", "before_relaxation": {"source": "a calculated one from the Materials Project", "space_group": "R3", "cell": {"a": 6.423, "c": 7.909}, "sites": [["Fe", "9b", 0.0138, 0.2546, 0], ["Ir", "3a", 0, 0, 0.5125], ["Si", "3a", 0, 0, 0.2087], ["Si", "9b", 0.1071, 0.7038, 0.4386]]}}, "values": {"formation_energy_eV_per_atom": -0.362, "energy_above_hull_meV_per_atom": 35, "cohesive_energy_eV_per_atom": 5.34, "band_gap_eV": 0.0, "states_at_fermi_level_per_eV_per_atom": 0.46, "unenhanced_sommerfeld_coefficient_mJ_per_K2_per_mol_of_atoms": 1.09, "density_g_per_cm3": 8.38, "volume_Å3_per_atom": 11.69, "magnetic_order": "antiferromagnetic", "kind_of_order_is_decided_in_this_method": false, "net_moment_μB_per_formula_unit": 0.0, "formation_energy_with_spin_orbit_eV_per_atom": -0.356, "band_gap_with_spin_orbit_eV": 0.0, "states_at_fermi_level_with_spin_orbit_per_eV_per_atom": 0.47, "dimensions_of_bonding": 3, "is_polar": true, "nearest_neighbours_Å": {"Fe–Si": 2.3, "Ir–Si": 2.38}, "neighbours": {"Fe": "7 Si at 2.30 to 2.57 Å, 4 Fe (2 at 2.73 and 2 at 2.81 Å) and 2 Ir at 2.79 and 2.80 Å", "Ir": "7 Si (1 at 2.38, 3 at 2.40 and 3 at 2.56 Å) and 6 Fe (3 at 2.79 and 3 at 2.80 Å)", "Si1": "6 Fe (3 at 2.31 and 3 at 2.57 Å), 1 Ir at 2.38 Å and 3 Si at 2.76 Å", "Si2": "5 Fe at 2.30 to 2.55 Å, 2 Ir at 2.40 and 2.56 Å and 6 Si at 2.74 to 2.91 Å"}, "lowest_mixture_of_other_formulas": [{"formula": "FeSi", "space_group": "P2_13", "share_of_atoms": 0.625, "formation_energy_eV_per_atom": -0.276, "structure_is_from": "the Materials Project"}, {"formula": "Ir3Si4", "space_group": "Pnma", "share_of_atoms": 0.292, "formation_energy_eV_per_atom": -0.707, "structure_is_from": "the Materials Project"}, {"formula": "Fe3Si", "space_group": "Pm-3n", "share_of_atoms": 0.083, "formation_energy_eV_per_atom": -0.217, "structure_is_from": "our own calculations"}], "energy_above_that_mixture_meV_per_atom": 35}, "notes_on_the_results": {"notes": ["The Fe₃Si in the mixture lies 15 meV per atom below a measured form, which is in space group Fm-3m (COD 9015475).", "The magnetic order is undecided, since the lowest states are too close to rank with confidence.", "In its magnetic order, a distortion strains the crystal by up to 1.1% and shifts atoms by up to 0.04 Å, which is averaged out in the structure that is given."]}, "run_times": {"relaxation_and_ground_state": ["r²SCAN single point, 4 runs (8 atoms): from 10 s (108 k-points, spin-polarised) to 22 s (432 k-points, spin-polarised, light settings) on 4 vCPUs (AMD EPYC), summing to 60 s.", "r²SCAN single point, 17 runs (spin-polarised): from 13 s (16 atoms, 6×6×6 k-mesh, light settings) to 1.9 min (16 atoms, 448 k-points) on 16 vCPUs (AMD EPYC), summing to 8.9 min.", "r²SCAN relaxation, 5 runs (spin-polarised): from 15 s (16 atoms, 5×5×5 k-mesh, 6 steps) to 2.1 min (16 atoms, 6×6×6 k-mesh, 7 steps) on 16 vCPUs (AMD EPYC), summing to 4.1 min.", "r²SCAN single point with band energies (16 atoms, 448 k-points, bands at 574 k-points, spin-polarised): 2.1 min on 16 vCPUs (AMD EPYC).", "r²SCAN single point with density of states (16 atoms, 112 k-points, 896-point k-mesh for the density of states, spin-polarised): 56 s on 16 vCPUs (AMD EPYC).", "r²SCAN+SOC single point with density of states (16 atoms, 112 k-points, 896-point k-mesh for the density of states): 2.9 min on 16 vCPUs (AMD EPYC).", "Together these used 5.1 vCPU-hours."]}}